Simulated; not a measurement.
{"formula": "RbBe2InCl6", "space_group": "C2/c", "property": "relaxed structure and formation energy", "method": {"name": "r²SCAN+rVV10", "program": "dft"}, "notes": ["The hull is built from a list of measured and predicted phases of these elements, in the same method. Most of those were relaxed by a learned potential and then loosely by DFT, which in a few left the potential's cell as it was.", "A label such as Cl1 counts that element's sites, in the structure's order.", "The formation energy is relative to bcc Rb, hcp Be, fcc In and Cl₂ molecules.", "Our list of phases has no other structure of this formula, so none was compared.", "The gap of a halide in r²SCAN+rVV10 is typically 25 to 35% too narrow, by our tests."], "caution": "Some of these results are doubtful; see the notes after them.", "values": {"formation_energy_eV_per_atom": -1.654, "energy_above_hull_meV_per_atom": 73, "cohesive_energy_eV_per_atom": 3.57, "band_gap_eV": 3.95, "gap_is_direct": false, "least_direct_gap_eV": 4.03, "density_g_per_cm3": 2.58, "volume_Å3_per_atom": 27.71, "magnetic_order": "none", "dimensions_of_bonding": 3, "is_polar": false, "nearest_neighbours_Å": {"Be–Cl": 1.92, "In–Cl": 3.09, "Rb–Cl": 3.23}, "neighbours": {"Rb": "8 Cl at 3.23 to 3.61 Å [2 more Cl at 4.17 Å]", "Be": "3 Cl (2 at 1.92 and 1 at 1.94 Å) [BeCl₃ trigonal plane]", "In": "6 Cl (2 at 3.09, 2 at 3.11 and 2 at 3.35 Å)", "Cl1": "1 Be at 1.94 Å, 2 In at 3.09 and 3.35 Å and 1 Rb at 3.39 Å", "Cl2": "1 Be at 1.92 Å, 1 In at 3.11 Å and 1 Rb at 3.23 Å", "Cl3": "1 Be at 1.92 Å and 2 Rb at 3.29 and 3.61 Å"}, "shortest_distances_of_other_pairs_Å": {"Rb–Be": 3.71}, "lowest_mixture_of_other_formulas": [{"formula": "BeInCl3", "space_group": "C2/m", "share_of_atoms": 0.5, "formation_energy_eV_per_atom": -1.438, "structure_is_by_analogy": true}, {"formula": "RbBeCl3", "space_group": "C2/m", "share_of_atoms": 0.5, "formation_energy_eV_per_atom": -2.015, "structure_is_from": "OQMD"}], "energy_above_that_mixture_meV_per_atom": 73}, "structure": {"cell": {"a": 13.261, "b": 10.615, "c": 8.64, "beta": 114.28}, "sites": [["Rb", "4e", 0, 0.1484, 0.25], ["Be", "8f", 0.2413, 0.0941, 0.6598], ["In", "4e", 0, 0.6472, 0.25], ["Cl", "8f", 0.1091, 0.4154, 0.1666], ["Cl", "8f", 0.1697, 0.2559, 0.6147], ["Cl", "8f", 0.1665, 0.0508, 0.0298]], "relaxed_in": "r²SCAN+rVV10", "before_relaxation": {"source": "a calculated one from the Alexandria database", "space_group": "C2/c", "cell": {"a": 12.537, "b": 12.632, "c": 8.937, "beta": 111.86}, "sites": [["Rb", "4e", 0, 0.1419, 0.25], ["Be", "8f", 0.2369, 0.1108, 0.6877], ["In", "4e", 0, 0.5922, 0.25], ["Cl", "8f", 0.1089, 0.3848, 0.1499], ["Cl", "8f", 0.1497, 0.2395, 0.6265], ["Cl", "8f", 0.1777, 0.019, 0.0759]]}}, "notes_on_the_results": {"notes": ["DFT reaches this structure both by itself and after a learned potential has taken the relaxation's first steps. No distortion of lower symmetry was looked for, except any that an order of spins or orbitals brings, so the crystal may be unstable against one.", "The crystal's relaxation moved far from the starting structure.", "Through its 3 Cl, Be shares corners with 3 In. Through its 6 Cl, In shares edges with 2 In, and corners with 6 Be. That count leaves out Rb.", "No moments survive from a start with parallel spins.", "The band gap is indirect, from Γ to the zone-boundary point k = (1, 0, 0). The least direct gap lies at a point near k = (0.52, 0, 0.09). Here k is in the reciprocal axes of the conventional cell."], "on_the_method": {"known_error": "On compounds with a large volume per atom in our tests, it missed measured formation enthalpies by 0.06 eV per atom and volumes by 1.7% on average. Its competing phases and elements may have used any of our builds. Put on one zero, their energies agreed within 0.13 meV per atom in nine of ten, but about one magnetic run in fifty ended in another state."}}, "run_times": {"relaxation_and_ground_state": ["The learned potential PET-MAD, first guess at the structure, which DFT may not use (20 atoms): 11 s on 4 vCPUs (AMD EPYC).", "r²SCAN+rVV10 single point, 2 runs (20 atoms, 18 k-points, spin-polarised): 12 to 18 s each on 16 vCPUs (Intel Xeon).", "r²SCAN+rVV10 relaxation, 5 runs (20 atoms): from 9 s (12 k-points, 2 steps) to 39 s (18 k-points, 13 steps) on 16 vCPUs (Intel Xeon), summing to 98 s.", "r²SCAN+rVV10 single point with band energies, 2 runs (20 atoms, 18 k-points): 19 s (bands at 31 k-points) and 20 s (bands at 59 k-points) on 16 vCPUs (Intel Xeon).", "Together these used 45 vCPU-minutes."]}}